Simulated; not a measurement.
{"film": "amorphous In–Ga–Zn oxide (In:Ga:Zn = 2:1:2)", "defect": "one added H", "method": "Plane-wave PAW DFT in VASP 6.6.1, with the potentials In_d, Ga_d_GW, Zn, O and H, at 450 eV, in a periodic amorphous cell of about 72 metal atoms, made self-consistent at the one k-point (¼, ¼, ¼). Each run begins with a rough one in PBEsol, which in a charged cell gives a BRMIX warning, as it starts from neutral atoms. Every run is a single point at a structure that r²SCAN relaxed in our DFT code, in a cell that a learned potential had quenched. A defect's structure is a minimum from a search about one site. It needn't be the lowest there, nor its charge the stable one. The cell has one defect for about 100 O, and a uniform background cancels any charge. Its O are matched to the perfect film's by the least movement, which also names any vacant site, and a distance from the defect is from the nearest of that site and its H. r²SCAN and LAK are meta-GGAs, and HSE06 is a screened hybrid. A quadrupole coupling, as NMR sees it, is C_Q = eQV_zz/h, where V_zz is the largest principal value in size of the electric field gradient at the nucleus, with the atoms at rest and no spin. η is that tensor's asymmetry, from 0 to 1, and near 1 the sign of C_Q means little. Q is 2.85783 for ²H, −25.58 for ¹⁷O, 772 for ¹¹⁵In, 107 for ⁷¹Ga and 122 for ⁶⁷Zn, in mb (Pyykkö, Mol. Phys. 116, 1328, 2018), the last good to 8%. The cores are frozen, so their polarisation is left out. The atoms described are any H, any hydroxyl's O, the nearest metal to any H on metal and, where electrons are trapped, the nearby metal or pair of metals whose spheres gain most s electrons in r²SCAN. Beside an H, those must also match the metals that hold the electrons in our DFT code. If that leaves no O or no metal, the most changed one is added, which is that within 4 Å whose 1s level the defect moves most, up or down. In, Ga and Zn count as bonded to O within 2.65, 2.35 and 2.5 Å, and to H within 2.45, 2.2 and 2.25, and H to O within 1.3.", "film's_making": "The film is modelled by 7 cubic, periodic and stoichiometric cells of 161 atoms, with no surface and no hydrogen of their own. A learned potential cooled each from a melt, at 10 K/ps from 1,900 to 700 K, at no pressure. 1 more of this film's cells was dropped for beginning to crystallise. r²SCAN relaxed the cells to zero pressure, though a cube keeps a shear stress of about 1 GPa, and aged them: it put a vacancy (neutral, and +2) or a proton at each O, or a hydride beside each metal atom, relaxed, undid that and relaxed again, and kept any form that was over 0.04 eV lower with no O–O or metal–metal bond. A wider search can still find lower ones. A sputtered or ALD film isn't made so, and its structure may differ.", "known_errors": "Against PySCF's r²SCAN with all electrons in 11 small molecules, the gradients at In, Ga and Zn were on average 10 to 12% too small with the usual potentials, and 2 to 4% with semicore ones, which free the next s and p shells. With either they were about 4% too small at O, and 3% too large at H. In four cells of amorphous InGaZnO₄, semicore potentials raised In's by 10%, Ga's by 9% and Zn's by 4%. No value here is corrected for that. In five defects' cells with the usual potentials, a cutoff of 600 eV or four k-points moved an element's in r²SCAN by under 1% on average. No larger cell was tried, and no second code has repeated a film.", "lab_check": "Against seven measured couplings of Zn, Ga and O in crystalline oxides and hydroxides, r²SCAN's median miss was 20%, which misses our bar of 15%, LAK's 20% and HSE06's 18%. r²SCAN's were 20 to 26% too small at three Ga, 43% at the one Zn, and up to 17% too large at three O. With semicore potentials, which we tried afterwards, its median miss was 18%. We found none at In or H, or in a film.", "series": "Quadrupole couplings: added H atoms in amorphous In–Ga–Zn oxide (In:Ga:Zn = 2:1:2)", "cell": {"name": "cell 1, site 93", "atoms_with_no_defect": "In28 Ga14 Zn28 O91", "side_Å": 12.74, "film's_density_g/cm³": 6.03}, "charge": "−1", "hydrogen_is": "H on metal", "atoms_within_4_Å_of_the_defect_or_described_below,_by_their_numbers_in_this_cell,_xyz_in_Å": "H 161: 0.00 0.00 0.00; Zn 67: -0.92 1.24 0.52; In 6: -0.34 -1.99 -0.43; Zn 69: 1.21 -0.57 2.08; O 100: 0.71 0.91 -2.19; Ga 36: 2.13 0.75 -1.05; O 97: -0.11 -1.89 1.62; O 148: 2.50 0.14 0.68; O 122: -2.60 1.10 -0.48; O 114: 0.26 2.86 0.70; O 140: 1.04 -2.08 -1.93; O 93: -2.14 -1.80 -1.42; Zn 66: -3.06 -0.77 -0.07; O 149: -1.89 1.47 2.17; O 81: 0.71 0.87 3.26; Zn 48: 1.51 2.38 2.35; O 154: 2.62 2.56 -0.91; In 20: 1.12 -0.78 -3.62; In 27: -2.76 1.26 -2.52; O 131: -3.18 -1.78 1.60", "about_this_form": ["This form came from a search for H on metal, which usually isn't the lowest at this charge: in r²SCAN a hydroxyl beside a metal–metal bond is often lower.", "The film doesn't go back once this defect is undone, so its changes include a lasting rearrangement."], "nuclei": [{"nucleus": "²H of atom 161", "is": "an H on metal", "neighbours_(and_how_many_O_each_metal_has)": "Zn at 1.62 Å (3 O), In at 2.06 Å (4 O); nearest O at 2.48 and 2.49 Å", "C_Q_MHz": {"r²SCAN": 0.061, "LAK": 0.063, "HSE06": 0.063}, "η": {"r²SCAN": 0.29, "LAK": 0.3, "HSE06": 0.29}}, {"nucleus": "¹⁷O of atom 81", "is": "the most changed O within 4 Å", "neighbours_(and_how_many_O_each_metal_has)": "Ga at 1.89 Å (5 O), Zn at 1.94 Å (4 O), Zn at 1.94 Å (4 O)", "from_the_defect_Å": 3.45, "in_the_perfect_film": "Ga at 1.94 Å (5 O), Zn at 1.98 Å (4 O), Zn at 1.99 Å (4 O), In at 2.22 Å (5 O)", "moved_from_there_Å": 0.11, "in_the_perfect_film_in_r²SCAN": {"C_Q_MHz": -2.09, "η": 0.8}, "C_Q_MHz": {"r²SCAN": 3.14, "LAK": 3.0, "HSE06": 3.2}, "η": {"r²SCAN": 0.91, "LAK": 0.92, "HSE06": 0.94}}, {"nucleus": "⁶⁷Zn of atom 67", "is": "the nearest metal to an H on metal", "neighbours": "O at 1.93, 1.97 and 2.01 Å; H at 1.62 Å; nearest metal Zn at 3.00 Å", "from_the_defect_Å": 1.62, "in_the_perfect_film": "O at 1.97, 1.98, 1.99 and 2.07 Å; nearest metal Zn at 2.96 Å", "moved_from_there_Å": 0.16, "in_the_perfect_film_in_r²SCAN": {"C_Q_MHz": 32.7, "η": 0.57}, "C_Q_MHz": {"r²SCAN": 19.4, "LAK": 19.8, "HSE06": 20.0}, "η": {"r²SCAN": 0.65, "LAK": 0.66, "HSE06": 0.68}}], "other_atoms_within_4_Å": {"columns": "the atom (and its neighbours), its distance from the defect in Å, C_Q in MHz in the perfect film in r²SCAN, the same here in r²SCAN, LAK and HSE06, and η here in r²SCAN", "rows": ["In 6 (4 O and 1 H, was 5 O) 2.06 144 -185 -184 -196 0.67", "Zn 69 (4 O) 2.47 -10.0 -13.4 -13.6 -13.8 0.37", "O 100 (In2Ga, was InGaZn) 2.48 -3.54 -4.08 -3.88 -4.23 0.73", "Ga 36 (4 O) 2.49 -11.6 -22.7 -22.9 -23.6 0.74", "O 97 (In2Zn) 2.49 3.12 4.96 4.66 5.17 0.45", "O 148 (Ga2Zn) 2.59 4.53 5.73 5.36 5.92 0.42", "O 122 (InZn2, was InZn3) 2.87 -1.45 -2.79 -2.63 -3.00 0.90", "O 114 (GaZn3) 2.95 2.64 -2.26 -2.08 -2.39 0.80", "O 140 (In2Zn) 3.02 4.66 4.07 3.75 4.29 0.71", "O 93 (In2Zn, was In3Zn) 3.14 -2.15 4.41 4.02 4.68 0.75", "Zn 66 (4 O) 3.16 -17.8 13.6 13.8 13.9 0.47", "O 149 (GaZn2, was GaZn3) 3.24 -2.51 4.13 3.95 4.26 0.55", "Zn 48 (4 O) 3.67 19.4 24.3 24.9 24.6 0.32", "O 154 (Ga2Zn) 3.78 3.97 4.70 4.37 4.91 0.75", "In 20 (6 O, was 5 O) 3.87 193 163 163 171 0.66", "In 27 (4 O, was 5 O) 3.95 160 263 261 281 0.41", "O 131 (InZn3) 3.98 1.66 1.94 1.79 2.03 0.38"]}, "run_times": ["r²SCAN ground state, with core levels and field gradients, in VASP, 2 runs (161 to 162 atoms): 555 to 646 s each on 16 vCPUs (AMD EPYC, Intel Xeon).", "LAK ground state, with core levels and field gradients, in VASP (162 atoms): 557 s on 16 vCPUs (AMD EPYC).", "HSE06 ground state, with core levels and field gradients, in VASP (162 atoms): 3,456 s on 16 vCPUs (Intel Xeon)."]}